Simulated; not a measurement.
{"formula": "MgZnTe2", "space_group": "P-4m2", "property": "point defect", "of": {"defect": "Te on Zn's site"}, "method": {"name": "r²SCAN+rVV10 supercell at one k-point, searched from several starting structures in PBEsol, corrected for its size, and set against HSE06's band edges", "program": "VASP 6.6.1, with our DFT code for the band edges and the permittivity, and pydefect 0.10.1 for the correction"}, "notes": ["Charges from +4 to −2 were calculated, in a supercell of 48 atoms whose images lie 11.7 Å apart. There, at one mean-value k-point, away from Γ, VASP relaxed 26 defect structures with PBEsol, and then, with r²SCAN+rVV10, the best at each charge that the defect held. A relaxation stops, often at its first step in the second functional, once it is predicted to gain under 4 meV more in the first or 8 meV in the second, and that gain is counted. One that runs out of steps may have up to 50 meV left. The size correction (after Kumagai and Oba) uses a static permittivity of 8.6 to 8.8 by axis.", "The remaining notes are on the crystal's structure and ground state.", "The gap in r²SCAN+rVV10 is typically 20 to 30% too narrow, by our tests.", "With spin–orbit coupling a gap in r²SCAN+rVV10 is usually too narrow, so it needn't be nearer the real one than the gap without."], "caution": "Some of these results are doubtful; see the notes after them.", "structure": {"cell": {"a": 4.409, "c": 6.319}, "sites": [["Mg", "1a", 0, 0, 0], ["Zn", "1c", 0.5, 0.5, 0.5], ["Te", "2g", 0, 0.5, 0.2651]], "relaxed_in": "r²SCAN+rVV10", "starting_structure": "a calculated one, made by putting other elements into a structure from the Materials Project or the Crystallography Open Database and relaxing it with the learned potential PET-OMat"}, "values": {"host_band_gap_eV": 2.54, "stable_charges": [2, 1, 0, -2], "further_charges_may_be_stable": true, "transition_levels": [{"charges": "+2/+1", "above_valence_band_eV": 0.24, "below_conduction_band_eV": 2.3}, {"charges": "+1/0", "above_valence_band_eV": 0.66, "below_conduction_band_eV": 1.88}, {"charges": "0/-2", "above_valence_band_eV": 1.55, "below_conduction_band_eV": 0.99}], "formation_energy_with_fermi_level_at_valence_band_top_eV": {"+2": 0.72, "+1": 0.96, "0": 1.62, "-1": 3.18, "-2": 4.73}, "formation_energy_with_fermi_level_in_mid_gap_eV": 1.62, "growth_for_these_energies": {"favours_the_defect": "most", "chemical_potentials_from_elements_at_0_K_eV": {"Te": -0.09, "Zn": -0.98}, "in_equilibrium_with": ["the phases into which the crystal would decompose, in its place", "solid MgTe from the Materials Project", "solid ZnTe from the Materials Project", "solid MgTe₂ from the Materials Project"]}, "opposite_growth": {"chemical_potentials_from_elements_at_0_K_eV": {"Te": -1.07, "Zn": 0.0}, "in_equilibrium_with": ["the phases into which the crystal would decompose, in its place", "elemental Zn", "solid ZnTe from the Materials Project"], "adds_to_formation_energy_eV": 1.96}, "unpaired_electrons": {"+2": 0, "+1": 1, "0": 0, "-2": 0}, "capture_of_a_carrier": {"charge_before": -2, "captures": "hole", "zero_phonon_line_eV": 1.55, "relaxation_energy_eV": 0.31, "mean_phonon_energy_meV": 19, "huang_rhys_factor": 16.8, "classical_barrier_to_nonradiative_capture_eV": 1.22, "emission_peak_if_radiative_eV": 1.24, "emission_width_at_300_K_eV": 0.31}}, "ground_state": {"method": "r²SCAN+rVV10", "program": "our DFT code", "energy_above_hull_meV_per_atom": 21, "magnetic_order": "none"}, "notes_on_the_results": {"notes": ["Aligned by the mean electrostatic potential, HSE06's valence-band top lies 0.27 eV below r²SCAN+rVV10's, and its conduction-band bottom 0.17 eV above r²SCAN+rVV10's, whose gap is 2.11 eV with the supercell's settings. These values leave out spin–orbit coupling, which narrows the ground state's gap by 0.26 eV. Unless it is said below, a deep level stays put while those edges move, so its depth changes by that edge's shift.", "The level (0/−2) takes more than one electron at once, but there the charge −1 lies 0.00 eV higher, so near that a negative U isn't shown.", "At a charge of +2, it has 4 Te at 2.95 Å, where Zn had 4 Te at 2.66 Å. At a charge of +1, with one unpaired electron and 85% of the atoms' spin on two Te, it has 4 Te at 2.90 to 3.34 Å, where Zn had 4 Te at 2.66 Å, and lies 0.6 Å off the site. At a charge of 0, it has 3 Te at 2.90 to 2.96 Å, where Zn had 4 Te at 2.66 Å (of which 1 Te is now 3.68 Å away), and lies 1.0 Å off the site. At a charge of −2, it has 2 Mg at 2.84 Å and 2 Te at 2.86 to 3.08 Å, where Zn had 4 Te at 2.66 Å (of which 2 Te are now 3.81 to 3.86 Å away), and lies 1.8 Å off the site, and one Te atom has moved 1.5 Å away from the defect's site.", "These energies put the crystal 21 meV per atom above its competing phases of other formulas, which is within the functional's error, so it is taken as level with them, which narrows the chemical potentials' range or fixes them.", "At a charge of −2 the defect can capture a hole from the valence-band top, which frees 1.55 eV. The atoms then move, by 5.7 amu^½ Å in mass-weighted distance, and give 0.31 eV to phonons, so the emission peaks at 1.24 eV. Of that relaxation, 0.09 eV is the correction for the cell's size, mostly for the ions' polarisation beyond it. The motion and its forces are only those within the cell. By the forces that set off that motion, the phonons' mean energy is 19 meV, and so the Huang–Rhys factor is 17. That makes the band 0.18 eV wide at half its height in the cold, and 0.31 eV at 300 K. The two states' parabolas cross 1.2 eV up, which is the classical barrier to capture without light. Any error in HSE06's gap passes into these energies. This capture is at the level (−1/−2), 1.55 eV above the valence-band top and 0.99 eV below the conduction-band bottom. That isn't among the levels above, since the state at a charge of −1 misses being stable by 0.00 eV where it comes nearest. In that state, with one unpaired electron and 51% of the atoms' spin on one Te, it has 2 Te at 2.86 to 3.03 Å and 2 Mg at 3.01 to 3.17 Å, where Zn had 4 Te at 2.66 Å (of which 2 Te are now 3.50 to 3.77 Å away), and lies 1.6 Å off the site, and one Te atom has moved 1.2 Å away from the defect's site. Stiff modes rule the phonons' mean energy, so the Huang–Rhys factor is a lower bound. In our tests in GaN, this method's emission peaks were 0.15 to 0.9 eV too low.", "That near the valence-band top, and at so high a charge, (+2/+1) may not lie in the gap at all, given the error of the correction for the cell's size.", "With the Fermi level less than 0.18 eV below the conduction-band bottom its energy is below zero, so it would form until it had pushed the Fermi level back.", "The level (+2/+1) lies inside r²SCAN's own valence band, and would leave the gap if it moved with that edge to HSE06's. Only the nearest neighbours are listed, so longer bonds may be left out. HSE06 often makes so wide a gap too narrow, by a few tenths of an eV or, in the widest, by over 2 eV, so levels may lie further from one edge or both than is given, and one just inside the true gap may be missed. The edges' error also passes into the formation energies of charged states, and of those with a shallow or localised carrier.", "The remaining notes are on the crystal's structure and ground state.", "Another structure of this formula, one from Alexandria in space group I-42d, lies 6 meV per atom below the crystal."], "on_the_method": {"known_error": "This sort of defect wasn't checked systematically, but donors' levels deeper than 0.1 eV were 0.4 eV from measured ones on average, and anion vacancies' 0.6 eV; formation energies were 0.5 eV off for Schottky and Frenkel pairs, nearly all in halides, and a like calculation of neutral oxygen vacancies was 0.8 eV off."}}, "run_times": {"this_property": ["Our DFT code, r²SCAN single point, 2 runs (4 atoms): 5 s (72 k-points) and 7 s (294 k-points) on 4 vCPUs (AMD EPYC).", "Our DFT code, r²SCAN single point with band energies, 2 runs (4 atoms, 72 k-points): 5 s (bands at 10 k-points) and 9 s (bands at 63 k-points) on 4 vCPUs (AMD EPYC).", "Our DFT code, HSE06 single point with band energies (4 atoms, 72 k-points, bands at 2 k-points): 29 s on 16 vCPUs (AMD EPYC).", "Our DFT code, r²SCAN single point with band energies (4 atoms, 245 k-points, bands at 4 k-points): 4 s on 4 vCPUs (Intel Xeon 6975P-C).", "Our DFT code, r²SCAN DFPT Γ-point phonons, permittivity and Born charges with their ground state (4 atoms, 108 k-points, 256-point k-mesh for the density and further k-points of its own for the field's response): 42 s on 4 vCPUs (Intel Xeon 6975P-C).", "pydefect, finite-size charge corrections, 27 runs: 2 to 3 s each on 4 vCPUs (AMD EPYC), summing to 66 s.", "Its runs, timed or not, include those on the perfect crystal, and any on an element, but not those behind its hull of competing phases."]}}